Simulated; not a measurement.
{"formula": "YGaO3", "space_group": "P6_3/mmc", "property": "dielectric response", "method": {"name": "r²SCAN perturbation theory, at 0 K", "program": "dft", "known_error": "In our tests against measurements, in r²SCAN, electronic permittivities of main-group and closed-shell compounds were typically 4% too high (65 crystals), and static ones under 20 were 4% off (85, mostly measured at room temperature)."}, "notes": ["The indices and the reflectance, at normal incidence, hold well below the gap and above the vibrations, and the polarisability is by Clausius and Mossotti's relation. A single permittivity is a mean over directions, and the single index and the reflectance follow from the mean electronic permittivity. The principal indices are listed lowest first, and the birefringence is their spread.", "Tensors have x along a and y in the plane of a and b, and a Born tensor is that of the atom at its site's listed position, with a row for each direction of the field. An element's sites are numbered in the structure's order.", "The listed frequencies are harmonic, at Γ and transverse, with each degenerate set given once. Stability away from Γ wasn't calculated.", "The remaining notes are on the crystal's structure and ground state.", "Another structure of this formula, one from the Materials Project in space group P6_3cm, lies 18 meV per atom below the crystal.", "The gap in r²SCAN is typically 20 to 30% too narrow, by our tests."], "caution": "The crystal's structure or ground state is in some doubt; see the notes after the results.", "structure": {"cell": {"a": 3.52, "c": 11.52}, "sites": [["Y", "2a", 0, 0, 0], ["Ga", "2c", "1/3", "2/3", 0.25], ["O", "2b", 0, 0, 0.25], ["O", "4f", "1/3", "2/3", 0.0871]], "relaxed_in": "r²SCAN", "starting_structure": "a calculated one from the Alexandria database"}, "values": {"static_permittivity": 19.3, "electronic_permittivity": 3.9, "ionic_permittivity": 15.4, "refractive_index": 1.98, "principal_refractive_indices": [1.965, 1.981, 1.981], "birefringence": 0.016, "reflectance_below_the_gap": 0.107, "electronic_polarisability_Å3_per_formula_unit": 7.26, "static_permittivity_tensor": [[13.1, 0, 0], [0, 13.1, 0], [0, 0, 31.6]], "electronic_permittivity_tensor": [[3.92, 0, 0], [0, 3.92, 0], [0, 0, 3.86]], "born_charges_e": [{"site": "Y", "mean": 3.84, "tensor": [[3.99, 0, 0], [0, 3.99, 0], [0, 0, 3.55]]}, {"site": "Ga", "mean": 3.07, "tensor": [[2.92, 0, 0], [0, 2.92, 0], [0, 0, 3.37]]}, {"site": "O1", "mean": -2.19, "tensor": [[-2.32, 0, 0], [0, -2.32, 0], [0, 0, -1.92]]}, {"site": "O2", "mean": -2.36, "tensor": [[-2.3, 0, 0], [0, -2.3, 0], [0, 0, -2.5]]}], "infrared_active_frequencies_cm-1": [121, 143, 337, 390, 430, 584], "permittivity_that_each_adds": [8.39, 0.06, 6.05, 0.35, 0.01, 0.51], "other_optical_frequencies_cm-1": [105, 114, 179, 180, 363, 372, 424, 435, 462, 674, 675, 732], "highest_polar_longitudinal_frequency_cm-1": 729}, "ground_state": {"method": "r²SCAN", "program": "dft", "energy_above_hull_meV_per_atom": 56, "magnetic_order": "none"}, "notes_on_the_results": {"notes": ["Of the 15.4 that the ions add to the mean permittivity, 8.39 comes from the vibration at 121 cm⁻¹ (kinetic energy 52% O and 42% Y) and 6.05 from that at 337 cm⁻¹ (77% O and 15% Y). The polar vibrations' mean frequency, weighted by what each adds and taken over inverse squares, is 156 cm⁻¹.", "The lowest optical vibration's kinetic energy is 85% Y and 15% O, and the highest one's 83% O and 17% Ga.", "The structure's symmetry forbids piezoelectricity.", "The remaining notes are on the crystal's structure and ground state.", "Another structure of this formula, one built by analogy in space group Pnma, lies 25 meV per atom below the crystal."]}, "run_times": {"this_property": ["r²SCAN DFPT Γ-point phonons, permittivity and Born charges with their ground state (10 atoms, 98 k-points, further k-points of its own for the field's response): 14 s on 16 vCPUs (AMD EPYC)."]}}